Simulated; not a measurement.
{"formula": "C16H13BrFN3O2S", "space_group": "P-1", "property": "orbital make-up of the electronic states", "method": {"name": "r²SCAN+rVV10, with Löwdin's projections of the states", "program": "our DFT code", "known_error": "In our tests on 61 crystals, our DFT code and VASP agreed within 0.05 eV on a centre and 1 point on a share nine times in ten, but another choice of orbitals often changes a share by 10 to 60% of itself, and typically moves a centre by 0.1 eV, or by 0.3 for an early metal's d and 0.7 for a metal's p."}, "notes": ["Our DFT code projects the states on free atoms' orbitals, made orthogonal by Löwdin's method, and our own script averages over energy, so counts and shares are approximate.", "A shell's centre is the mean energy of the middle 80% of its filled states, over all its element's atoms, and its marks are the means around their 10% and 90% points. Its count includes its share of the bonds, so a formally empty shell has one too.", "What a shell has below the lowest energy that is counted, as in the 2s bands of N, O and F, is left out, so its count can be short.", "Energies are from the valence-band top, and states are counted down to −12 eV. A shell may have gaps between its marks, so its centre is a mean and needn't be a level. Weight in a distant band can pull a mark far out, and the centre too.", "The shares of the highest filled and the lowest empty state are means over any states that are degenerate with them. Those within 0.3 eV can differ, since a flatter band nearby can outweigh that state.", "The rest of the states lies in shells that aren't named, such as most elements' outer s, or in no orbital, as between the atoms.", "These states are calculated without spin–orbit coupling, which would split Br 4p.", "The remaining notes are on the crystal's structure and ground state.", "In a crystal of molecules, the gap in r²SCAN+rVV10 was typically 35 to 45% narrower than by G₀W₀ in our tests."], "values": {"filled_shells": {"C 2p": {"electrons_per_atom": 2.8, "centre_eV": -5.36, "lower_mark_eV": -9.7, "upper_mark_eV": -1.4}, "H 1s": {"electrons_per_atom": 0.7, "centre_eV": -6.07, "lower_mark_eV": -9.8, "upper_mark_eV": -3.3}, "O 2p": {"electrons_per_atom": 4.8, "centre_eV": -4.11, "lower_mark_eV": -7.6, "upper_mark_eV": -2.5}, "N 2p": {"electrons_per_atom": 3.3, "centre_eV": -4.23, "lower_mark_eV": -9.1, "upper_mark_eV": -0.3}, "S 3p": {"electrons_per_atom": 1.5, "centre_eV": -7.51, "lower_mark_eV": -9.7, "upper_mark_eV": -4.7}, "Br 4p": {"electrons_per_atom": 5.1, "centre_eV": -2.81, "lower_mark_eV": -5.9, "upper_mark_eV": -1.6}, "F 2p": {"electrons_per_atom": 5.2, "centre_eV": -6.35, "lower_mark_eV": -9.5, "upper_mark_eV": -3.6}}, "shares_within_0.3_eV_of_the_valence_band_top_percent": {"C 2p": 56, "N 2p": 31, "Br 4p": 4, "O 2p": 2, "H 1s": 2, "F 2p": 2, "the rest": 3}, "shares_within_0.3_eV_of_the_conduction_band_bottom_percent": {"C 2p": 78, "N 2p": 14, "H 1s": 1, "O 2p": 1, "S 3p": 1, "F 2p": 1, "the rest": 3}, "shares_of_the_highest_filled_state_percent": {"C 2p": 56, "N 2p": 32, "Br 4p": 4, "O 2p": 3, "H 1s": 2, "F 2p": 1, "the rest": 2}, "shares_of_the_lowest_empty_state_percent": {"C 2p": 79, "N 2p": 13, "H 1s": 2, "O 2p": 1, "S 3p": 1, "the rest": 4}}, "structure": {"cell": {"a": 7.508, "b": 8.956, "c": 13.448, "alpha": 104.37, "beta": 89.67, "gamma": 113.17}, "sites": [["C", "2i", 0.0038, 0.3109, 0.2435], ["C", "2i", 0.0345, 0.5992, 0.2789], ["C", "2i", 0.0459, 0.4318, 0.8205], ["C", "2i", 0.0617, 0.472, 0.3116], ["C", "2i", 0.0783, 0.722, 0.8556], ["C", "2i", 0.1005, 0.5923, 0.8854], ["C", "2i", 0.151, 0.5131, 0.4152], ["C", "2i", 0.3323, 0.2115, 0.515], ["C", "2i", 0.3464, 0.3783, 0.5812], ["C", "2i", 0.3975, 0.4493, 0.1071], ["C", "2i", 0.4329, 0.3424, 0.1557], ["C", "2i", 0.4336, 0.4338, 0.6878], ["C", "2i", 0.4478, 0.6156, 0.161], ["C", "2i", 0.4708, 0.3238, 0.7361], ["C", "2i", 0.4775, 0.0486, 0.7347], ["C", "2i", 0.4832, 0.6013, 0.7441], ["H", "2i", 0.0246, 0.213, 0.2695], ["H", "2i", 0.0755, 0.7227, 0.3325], ["H", "2i", 0.0685, 0.3353, 0.8471], ["H", "2i", 0.1234, 0.8451, 0.9099], ["H", "2i", 0.1756, 0.6361, 0.4666], ["H", "2i", 0.2254, 0.1663, 0.4481], ["H", "2i", 0.3307, 0.4042, 0.0283], ["H", "2i", 0.3672, 0.8955, 0.2397], ["H", "2i", 0.3946, 0.0303, 0.801], ["H", "2i", 0.4193, 0.6975, 0.1224], ["H", "2i", 0.4741, 0.2175, 0.491], ["H", "2i", 0.4413, 0.9269, 0.6794], ["H", "2i", 0.4538, 0.6833, 0.706], ["O", "2i", 0.0717, 0.0524, 0.6243], ["O", "2i", 0.2699, 0.9078, 0.5312], ["N", "2i", 0.2039, 0.41, 0.4463], ["N", "2i", 0.2852, 0.4746, 0.5472], ["N", "2i", 0.434, 0.1569, 0.6825], ["S", "2i", 0.2545, 0.0612, 0.5861], ["Br", "2i", 0.3615, 0.1133, 0.0814], ["F", "2i", 0.1813, 0.6253, 0.9821]], "relaxed_in": "r²SCAN+rVV10", "starting_structure": "a measured one from the Crystallography Open Database"}, "ground_state": {"method": "r²SCAN+rVV10", "program": "our DFT code", "energy_above_hull_meV_per_atom": 343, "magnetic_order": "none"}, "notes_on_the_results": {"notes": ["The remaining notes are on the crystal's structure and ground state.", "Its volume ends 5% smaller than in the measured structure from which it began. The calculation leaves out thermal and zero-point expansion."]}, "run_times": {"this_property": ["Our DFT code, r²SCAN+rVV10 single point with density of states (74 atoms, 48 k-points, 280-point k-mesh for the density of states): 7.0 min on 16 vCPUs (Intel Xeon)."]}}